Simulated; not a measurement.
{"formula": "LaP", "space_group": "Fm-3m", "property": "relaxed structure and ground state", "method": {"name": "PBE+D3", "program": "dft", "in_general": "The crystal is relaxed with density functional theory in a plane-wave PAW code, using PBE+D3, with spin. That is PBE, a GGA functional, with the D3(BJ) correction for dispersion forces. DFT starts from a learned potential's guess (PET-MAD or PET-OMat) where that lies near the starting structure, and from the starting structure too where the guess goes far. A few collinear magnetic orders are tried wherever a moment survives, and the relaxation keeps the starting symmetry unless such an order lowers it. All this is at 0 K, for perfectly ordered crystals, without zero-point energy, spin–orbit coupling or a Hubbard U."}, "values": {"volume_Å3_per_atom": 26.82, "density_g_per_cm3": 5.26, "formation_energy_eV_per_atom": -1.594, "band_gap_eV": 0.0, "magnetic_order": "none"}, "structure": {"cell": {"a": 5.987}, "sites": [["La", "4a", 0, 0, 0], ["P", "4b", 0.5, 0.5, 0.5]], "relaxed_in": "PBE+D3", "starting_structure": "a measured one from the Crystallography Open Database", "before_relaxation": {"space_group": "Fm-3m", "cell": {"a": 6.025}, "sites": [["La", "4a", 0, 0, 0], ["P", "4b", 0.5, 0.5, 0.5]]}}, "measured": ["Measured at an unlisted temperature: a = 6.025 Å (Meng and Ren, Journal of Solid State Chemistry 95, 346, 1991; COD 1538844). The relaxed volume is 1.9% smaller."], "notes_on_the_results": {"notes": ["Relaxed LaP: space group Fm-3m, 2 atoms in the primitive cell, 26.82 Å³ per atom, 5.26 g/cm³", "Neighbours: La has 6 P at 2.99 Å [LaP₆ octahedron]. P has 6 La at 2.99 Å.", "Formation energy: −1.594 eV per atom, from double hcp La (space group P6_3/mmc) and black P (space group Cmce; measured enthalpies usually start from red P or else from white P, which lies higher).", "Magnetism: no moments. No lower state came from starting with parallel spins.", "Band gap (PBE+D3): none, as the valence and conduction bands overlap, by at least 0.19 eV. The density of states at the Fermi level, averaged over about 0.1 eV, is 0.06 per eV per atom."]}, "run_times": {"this_calculation": ["PBE+D3 single point, 4 runs (2 atoms): from 1 s (1,024 k-points, light settings) to 2 s (1,024 k-points, spin-polarised, light settings) on 4 vCPUs (AMD EPYC), summing to 6 s.", "PBE+D3 relaxation, 2 runs (2 atoms): 4 s (12×12×12 k-mesh, 5 steps) and 4 s (16×16×16 k-mesh, 2 steps) on 4 vCPUs (AMD EPYC).", "PBE+D3 single point with band energies, 4 runs (2 atoms, 9×9×9 k-mesh): from 1 s (bands at 8 k-points) to 2 s (bands at 413 k-points) on 4 vCPUs (AMD EPYC), summing to 6 s.", "s-dftd3, D3 dispersion energies at several volumes (2 atoms): 1 s on 4 vCPUs (Intel Xeon).", "Together these used 84 vCPU-seconds."]}}